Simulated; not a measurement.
{"formula": "MoRh2Ir", "space_group": "Amm2", "property": "electric field gradients and quadrupole couplings", "method": {"name": "r²SCAN", "program": "dft", "known_error": "These runs use's own PAW data, which differ from the ground state's."}, "notes": ["The gradients are for atoms at rest. Vzz is the tensor's principal value of largest size. A coupling is the size of eQVzz/h, for the isotope's tabulated quadrupole moment Q (Stone, IAEA, INDC(NDS)-0833, 2021). A site's number counts its element's sites in the structure's order.", "Spin–orbit coupling is left out, which can move the gradients at and beside Ir. In our tests it moved some heavy elements' by next to nothing, and Bi's in Bi₂Se₃ by over half."], "values": {"sites": {"Mo1": {"Vzz_1e21_V_per_m2": -4.19, "asymmetry": 0.33, "isotope": "95Mo", "quadrupole_coupling_size_MHz": 2.23, "highest_NQR_line_MHz": 0.655}, "Mo2": {"Vzz_1e21_V_per_m2": 1.46, "asymmetry": 0.34, "isotope": "95Mo", "quadrupole_coupling_size_MHz": 0.775, "highest_NQR_line_MHz": 0.227}, "Rh1": {"Vzz_1e21_V_per_m2": -1.66, "asymmetry": 0.28}, "Rh2": {"Vzz_1e21_V_per_m2": 1.12, "asymmetry": 0.33}, "Rh3": {"Vzz_1e21_V_per_m2": -1.16, "asymmetry": 0.79}, "Ir": {"Vzz_1e21_V_per_m2": 3.91, "asymmetry": 0.51, "Vzz_axis": "at 70° to its shortest bond (to Rh)", "isotope": "191Ir", "quadrupole_coupling_size_MHz": 77.2, "highest_NQR_line_MHz": 40.2}}}, "structure": {"cell": {"a": 4.356, "b": 5.48, "c": 9.468}, "sites": [["Mo", "2a", 0, 0, 0], ["Mo", "2b", 0.5, 0, 0.3318], ["Rh", "2a", 0, 0, 0.5002], ["Rh", "2b", 0.5, 0, 0.8325], ["Rh", "4d", 0, 0.2499, 0.2506], ["Ir", "4e", 0.5, 0.2485, 0.5828]], "relaxed_in": "r²SCAN", "starting_structure": "a calculated one from the Open Quantum Materials Database"}, "ground_state": {"method": "r²SCAN", "program": "dft", "energy_above_hull_meV_per_atom": 0, "magnetic_order": "none"}, "notes_on_the_results": {"notes": ["By Löwdin's projections in the DFT code, Ir's d orbitals hold 7.84 electrons, and dxy + dx²−y² − (dxz + dyz)/2 − dz² is −0.02, with z along the axis of Vzz. These counts move charge from anions to cations, so they compare only between sites with like neighbours, and to about 0.03 electron. A positive imbalance makes Vzz more positive, but uneven p orbitals, which aren't counted, often outweigh it.", "The gradient at Ir is less sure than the known error says.", "At Mo1, Mo2, Rh1, Rh2 and Rh3, a coarser mesh of k-points may change the gradient by up to a quarter, or by 0.04 × 10²¹ V/m² where it is small."]}, "run_times": {"this_property": ["r²SCAN single point with electric field gradients (8 atoms, 3,744 k-points): 1.9 min on 4 vCPUs (Intel Xeon).", "r²SCAN single point with electric field gradients on a coarser k-mesh as a check (8 atoms, 1,728 k-points): 2.3 min on 4 vCPUs (Intel Xeon).", "r²SCAN single point (8 atoms, 864 k-points): 67 s on 4 vCPUs (AMD EPYC).", "Together these used 21 vCPU-minutes."]}}